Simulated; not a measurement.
{"formula": "K2AgMnBr5", "space_group": "Cmc2_1", "property": "band gap", "method": {"name": "HSE06, without phonons or spin–orbit coupling", "program": "dft", "known_error": "We have no test on such magnets, and in our tests on 44 magnetic insulators of 3d metals HSE06 missed the measured gap by 0.7 eV on average."}, "notes": ["Whether the gap is direct is judged in the zone of the magnetic cell, which is twice as large as the crystal's primitive cell and folds its bands.", "Excitations within a partly filled d shell can absorb light far below this gap.", "The remaining notes are on the crystal's structure and ground state.", "r²SCAN+U+rVV10 can choose the wrong magnetic order, or give one to a crystal that really has none."], "caution": "The crystal's structure or ground state is in some doubt; see the notes after the results.", "values": {"band_gap_eV": 3.98, "gap_type": "indirect", "least_direct_gap_eV": 4.05, "sizes_of_the_largest_moments_within_atomic_spheres_μB": {"Mn": 4.49}}, "structure": {"cell": {"a": 4.338, "b": 19.233, "c": 12.499}, "sites": [["K", "4a", 0, 0.1076, 0], ["K", "4a", 0, 0.1288, 0.3737], ["Ag", "4a", 0, 0.2277, 0.7018], ["Mn", "4a", 0, 0.4072, 0.1589], ["Br", "4a", 0, 0.0373, 0.7351], ["Br", "4a", 0, 0.3144, 0.3317], ["Br", "4a", 0, 0.2939, 0.0436], ["Br", "4a", 0, 0.3645, 0.6877], ["Br", "4a", 0, 0.4794, 0.983]], "relaxed_in": "r²SCAN+U+rVV10 (U = 1.7 eV on Mn)", "starting_structure": "a calculated one from the Alexandria database"}, "ground_state": {"method": "r²SCAN+U+rVV10", "program": "dft", "energy_above_hull_meV_per_atom": 25, "band_gap_eV": 3.25, "magnetic_order": "antiferromagnetic"}, "notes_on_the_results": {"notes": ["The remaining notes are on the crystal's structure and ground state.", "The crystal's relaxation moved far from the starting structure."]}, "run_times": {"this_property": ["HSE06 single point with band energies (36 atoms, 6 k-points, bands at 6 k-points, spin-polarised): 3.4 min on 32 vCPUs (Intel Xeon)."]}}